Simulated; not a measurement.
{"formula": "La12Si6Bi", "space_group": "Im-3", "property": "magnetic ordering temperature, exchange couplings and magnons", "method": {"name": "r²SCAN linear response, with a classical Monte Carlo", "program": "The DFT code and UppASD 6.0.2"}, "notes": ["The spins are turned slightly, with all the electrons free to relax, and the energy is mapped on E = −Σ J e·e over pairs of unit vectors, so a positive J favours parallel spins.", "The response is on a k-mesh of 216 points, with 202 empty bands and a smearing of 0.1 eV.", "The model leaves out anisotropy, which can hold a collinear order against a small gain.", "The Curie–Weiss temperature is much rougher than an ordering temperature, and can have the wrong sign where couplings compete.", "A coupling's neighbours are the number of such pairs that an atom of its first site has, on average.", "The values leave out spin–orbit coupling."], "caution": "Some of these results are doubtful; see the notes after them.", "values": {"curie_temperature_K": null, "mean_field_temperature_K": null, "curie_weiss_temperature_K": 58, "model_keeps_the_order": false, "magnon_bandwidth_meV": null, "mean_spins_with_what_they_induce_μB": {"La": 0.23, "Bi": 0.04}, "chief_couplings": [{"pair": "La–Bi", "distance_Å": 3.72, "neighbours": 1, "spins": "opposed", "J_meV": -0.81}, {"pair": "La–La", "distance_Å": 3.88, "neighbours": 4, "spins": "parallel", "J_meV": 2.78}, {"pair": "La–La", "distance_Å": 3.9, "neighbours": 4, "spins": "parallel", "J_meV": 0.05}, {"pair": "La–La", "distance_Å": 4.02, "neighbours": 1, "spins": "parallel", "J_meV": 1.72}, {"pair": "La–La", "distance_Å": 5.5, "neighbours": 2, "spins": "parallel", "J_meV": -0.73}, {"pair": "La–La", "distance_Å": 5.87, "neighbours": 1, "spins": "parallel", "J_meV": -0.73}, {"pair": "La–La", "distance_Å": 6.25, "neighbours": 1, "spins": "parallel", "J_meV": 0.72}, {"pair": "La–La", "distance_Å": 6.34, "neighbours": 4, "spins": "parallel", "J_meV": 0.54}]}, "structure": {"cell": {"a": 10.527}, "sites": [["La", "24g", 0, 0.1909, 0.2968], ["Si", "12e", 0.1112, 0, 0.5], ["Bi", "2a", 0, 0, 0]], "relaxed_in": "r²SCAN", "starting_structure": "a calculated one from the Alexandria database"}, "ground_state": {"method": "r²SCAN", "program": "dft", "energy_above_hull_meV_per_atom": 65, "magnetic_order": "ferromagnetic", "kind_of_order_is_decided_in_this_method": false}, "notes_on_the_results": {"notes": ["No d or f shell in it has a moment of over 0.25 μB, so the model takes the atoms with the largest moments for its spins. Such moments needn't act as rigid spins, so its temperatures may be far off.", "In this calculation it is a metal.", "All of one atom's couplings add up to: La +16.3, Bi +11.2 meV. In such a sum each counts as positive where it favours this order. The model fades them out between 7 and 14 Å, and each sum is of the faded ones, though the chief couplings are given whole. In the model, parallel spins lie 1.7 meV per spin above this order, with the structure held.", "Cooled in UppASD, the model ends in a spiral or canted state, 0.49 meV per spin below this order. That gain is 5.7% of the cooled state's energy. In that state the La–La pairs at 5.50 Å that are parallel in this order have a mean cosine of −0.02, and the La–La pairs at 5.87 Å that are parallel in this order have a mean cosine of −0.43.", "In a classical Monte Carlo (UppASD) the cooled state orders at 5.1 K, against 66 K in mean field. Since that state isn't the collinear order that was calculated, neither of its temperatures is given as a value. Couplings from small turns may not hold so far from the calculated order, so they suggest only that turning some spins would lower it. Many other orders have almost the same energy, and the order in which the simulated sample began may only be frozen in, so the Monte Carlo's figure is an upper bound. In a ferrimagnet the Curie–Weiss temperature describes only the susceptibility far above the transition, and says little about the transition itself.", "The remaining notes are on the crystal's structure and ground state.", "The magnetic order is undecided, since a rougher run with opposed spins, which are slight within the atomic spheres, ended near or below parallel spins and wasn't followed up. DFT often gives a metal weak moments that the real one lacks, so this one's may not be real."]}, "run_times": {"this_property": ["r²SCAN single point (19 atoms, 3×3×3 k-mesh, spin-polarised, light settings): 21 s on 4 vCPUs (AMD EPYC).", "r²SCAN single point with exchange couplings (19 atoms, 6×6×6 k-mesh, spin-polarised): 55 min on 16 vCPUs (AMD EPYC).", "UppASD, classical Heisenberg Monte Carlo temperature scan with the model's ground state (13 spins and 1,711 couplings per cell, supercells of some thousands of spins): 44 s on 16 vCPUs (AMD EPYC).", "Together these used 15 vCPU-hours."]}}